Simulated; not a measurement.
{"formula": "Eu2Ni2Si", "space_group": "Immm", "property": "relaxed structure and formation energy", "method": {"name": "r²SCAN", "program": "dft", "known_error": "On alloys and other crystals with few anions or none in our tests, it missed measured formation enthalpies by 0.05 eV per atom and volumes by 1.5% on average. Its competing phases and elements may have used any of our builds. Put on one zero, their energies agreed within 0.13 meV per atom in nine of ten, but about one magnetic run in fifty ended in another state."}, "notes": ["A learned potential took the relaxation's first steps, and DFT finished it. No distortion of lower symmetry was looked for, except any that an order of spins or orbitals brings, so the crystal may be unstable against one.", "The hull is built from a list of measured and predicted phases of these elements, in the same method. Most of those were relaxed by a learned potential and then loosely by DFT, which in a few left the potential's cell as it was.", "In our tests the cohesive energies of 22 transition metals missed by 0.4 eV per atom on average, and a compound carries its elements' errors in proportion.", "The states at the Fermi level are averaged over about 0.1 eV.", "r²SCAN puts Eu's filled 4f levels too high, which narrows the gap of a compound of divalent Eu or closes it, and its volume can be 5% too small.", "r²SCAN can choose the wrong magnetic order in a metal."], "structure": {"cell": {"a": 3.976, "b": 5.289, "c": 9.218}, "sites": [["Eu", "4i", 0, 0, 0.3092], ["Ni", "4g", 0, 0.2356, 0], ["Si", "2b", 0, 0.5, 0.5]], "relaxed_in": "r²SCAN", "before_relaxation": {"source": "a calculated one from the Alexandria database", "space_group": "Immm", "cell": {"a": 4.036, "b": 5.295, "c": 9.229}, "sites": [["Eu", "4i", 0, 0, 0.308], ["Ni", "4g", 0, 0.2386, 0], ["Si", "2b", 0, 0.5, 0.5]]}}, "values": {"formation_energy_eV_per_atom": -0.425, "energy_above_hull_meV_per_atom": 43, "cohesive_energy_eV_per_atom": 4.09, "band_gap_eV": 0.0, "states_at_fermi_level_per_eV_per_atom": 0.86, "unenhanced_sommerfeld_coefficient_mJ_per_K2_per_mol_of_atoms": 2.03, "density_g_per_cm3": 7.7, "volume_Å3_per_atom": 19.39, "magnetic_order": "ferromagnetic", "kind_of_order_is_decided_in_this_method": true, "net_moment_μB_per_formula_unit": 14.01, "dimensions_of_bonding": 3, "is_polar": false, "nearest_neighbours_Å": {"Ni–Si": 2.35, "Eu–Ni": 3.0}, "neighbours": {"Eu": "6 Ni (4 at 3.00 and 2 at 3.11 Å), 4 Si (2 at 3.18 and 2 at 3.48 Å) and 5 Eu (4 at 3.48 and 1 at 3.52 Å)", "Ni": "2 Si at 2.35 Å, 2 Ni at 2.49 and 2.80 Å and 6 Eu (4 at 3.00 and 2 at 3.11 Å)", "Si": "4 Ni at 2.35 Å and 8 Eu (4 at 3.18 and 4 at 3.48 Å)"}, "shortest_distances_of_other_pairs_Å": {"Si–Si": 3.98}, "lowest_mixture_of_other_formulas": [{"formula": "EuNi2Si", "space_group": "Pmmn", "share_of_atoms": 0.8, "formation_energy_eV_per_atom": -0.562, "structure_is_by_analogy": true}, {"formula": "Eu", "share_of_atoms": 0.2}], "energy_above_that_mixture_meV_per_atom": 25}, "notes_on_the_results": {"notes": ["The formation energy is relative to distorted bcc Eu (antiferromagnetic in r²SCAN), ferromagnetic fcc Ni and diamond Si.", "The crystal lies 43 meV per atom above another structure of this formula, one built by analogy with a form of Ni₂Al₂Si, in space group P-3m1. That structure has a formation energy of −0.467 eV per atom and 22.4 Å³ per atom, and is listed with 5 atoms in its primitive cell. On its own mesh of k-points, that structure's gap is zero in r²SCAN.", "The relaxed crystal is itself among the listed phases, one from Alexandria."]}, "run_times": {"relaxation_and_ground_state": ["The learned potential PET-OMat, first guess at the structure, which DFT may not use (5 atoms): 9 s on 4 vCPUs (Intel Xeon).", "r²SCAN single point, 5 runs (5 atoms, spin-polarised): from 9 s (96 k-points) to 56 s (960 k-points) on 4 vCPUs (Intel Xeon), summing to 2.6 min.", "r²SCAN single point, 10 runs (spin-polarised): from 9 s (10 atoms, 270 k-points, light settings) to 27 s (10 atoms, 288 k-points, light settings) on 16 vCPUs, summing to 2.4 min.", "r²SCAN relaxation, 2 runs (spin-polarised): 17 s (5 atoms, 432 k-points, 6 steps) and 38 s (10 atoms, 210 k-points, 5 steps) on 16 vCPUs (Intel Xeon).", "r²SCAN single point with band energies (5 atoms, 960 k-points, bands at 369 k-points, spin-polarised): 9 s on 16 vCPUs (AMD EPYC).", "Together these used 67 vCPU-minutes."]}}